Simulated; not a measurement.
{"formula": "La2SeF4", "space_group": "P4_2/mnm", "property": "refractive index and optical absorption", "method": {"name": "r²SCAN by independent particles, moved to HSE06's gap, without excitons, local fields, phonons or spin–orbit coupling", "program": "dft", "known_error": "In our tests on 54 crystals with direct gaps over 1.2 eV, it missed the refractive index measured below the gap by 3% on average, while Abbe numbers were about a quarter too high, and absorption near the edge was often only half the measured."}, "notes": ["r²SCAN misplaces the f levels of La, so the transitions from or to them are unreliable.", "The remaining notes are on the crystal's structure and ground state.", "The gap of a halide in r²SCAN is typically 25 to 35% too narrow, by our tests."], "values": {"refractive_index_at_long_wavelengths": 1.98, "electronic_permittivity": 3.93, "refractive_index_at_589_nm": 2.03, "refractive_index_at_589_nm_by_polarisation": {"across c": 2.04, "along c": 2.01}, "birefringence_at_long_wavelengths": 0.029, "birefringence_at_589_nm": 0.032, "abbe_number": 28, "onset_of_direct_absorption_at_1_per_μm_eV": 4.58, "onset_above_band_gap_eV": 0.02, "onset_of_direct_absorption_at_10_per_μm_eV": 4.79, "direct_absorption_at_589_nm_per_μm": 0, "efficiency_of_an_ideal_solar_cell_0.5_μm_thick_by_direct_absorption_percent": 0.0}, "structure": {"cell": {"a": 7.636, "c": 4.001}, "sites": [["La", "4f", 0.279, 0.279, 0], ["Se", "2a", 0, 0, 0], ["F", "8i", 0.1693, 0.5889, 0]], "relaxed_in": "r²SCAN", "starting_structure": "a calculated one from the Alexandria database"}, "ground_state": {"method": "r²SCAN", "program": "dft", "energy_above_hull_meV_per_atom": 43, "magnetic_order": "none"}, "notes_on_the_results": {"notes": ["Every transition is moved up by 0.87 eV, which makes the least direct gap 4.56 eV, as in HSE06. That is also its band gap.", "The transition across r²SCAN's least direct gap, at Γ, is weak: its Kane energy 2|p|²/m is 0.82 eV, as a mean over polarisations (0.00 across c and 2.5 along c). The first transition at that point whose mean Kane energy is 1 eV or more lies 1.03 eV higher.", "Some polarisation reaches 1 per μm at 4.56 eV, and at 4.91 eV all of them do, a spread of 0.35 eV. By axis, it is first reached at 4.91 eV across c and 4.56 eV along c.", "Up to 12 eV, the mean ε₂, smoothed by 0.1 eV, has peaks of 6.9 at 6.9 eV, 5.9 at 7.6 eV and 3.9 at 11.3 eV.", "The onsets share the error of HSE06's gap. In our tests on crystals other than halides to which it gave 4 to 6 eV, HSE06 missed 14 measured band gaps by 0.4 eV on average, nearly always too narrow, and 28 edges of absorption by as much, either way.", "The remaining notes are on the crystal's structure and ground state.", "The crystal lies 43 meV per atom above another structure of this formula, one built by analogy with a form of Ce₂SeF₄, in space group R-3m."]}, "run_times": {"this_property": ["HSE06 single point with band energies (14 atoms, 45 k-points, bands at 5 k-points): 20 s on 16 vCPUs (AMD EPYC).", "r²SCAN single point with independent-particle optics (14 atoms, 72 k-points, 36-point k-mesh for the optics, 162 bands, k·p interpolation between the k-points): 91 s on 4 vCPUs (AMD EPYC).", "r²SCAN single point with independent-particle optics (14 atoms, 72 k-points, 1 k-point for the optics, 75 empty bands): 25 s on 4 vCPUs (Intel Xeon).", "Together these used 13 vCPU-minutes."]}}